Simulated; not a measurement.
{"material": "amorphous SiO₂/largely crystalline HfO₂ with an oxide layer of 50% Bi and 50% Ca", "family": "dipole layers between amorphous silica and largely crystalline hafnia", "design": {"dopant": "Ca", "codopant": "Bi", "share": 50}, "added_cations_1e14_per_cm2": {"Bi": 3.63, "Ca": 3.63}, "method": "Learned potentials made this structure. NEP89 quenched the two films, and PET-MAD relaxed them, and then, with every mass set to 25 u, melted the middle of the stack at 5000 K, held it at 3200 K for 4.5 ps, cooled it to 1400 K in 9 ps and then to 100 K, and relaxed it. r²SCAN at 500 eV (PAW, Γ point, dipole correction) then relaxed it for up to 12 steps, towards 0.12 eV/Å. Atoms tagged 0 stayed where the potentials put them, and those tagged 2 moved as one body. The undoped stacks' and crystalline oxides' values were calculated beforehand in the DFT code, with the same PAW files. A threshold shift is the vacuum step of a blank, which is the same stack with a layer of HfO₂, less this stack's.", "check_against_measurements": "This method missed its check: for six elements, differences between mean shifts were 0.32 V off, where 0.25 was allowed and predicting no change gives 0.44. That supports a large change's direction, and not its size. The other quantities are unchecked. No measured shift was compared for Bi. No measured shift was compared for Ca.", "limits": "There is no silicon channel, gate metal or fixed charge, and the layer was put at the interface by hand. The potentials have no explicit long-range electrostatics. PET-MAD's energies favour large dipoles more than r²SCAN's do, so it probably exaggerates differences between layers. The slab's free faces can set its gap. The melt's height is fixed by an assumed volume for each oxide, which the added thickness mostly repeats.", "note": "This is one small glass. Its step scatters from glass to glass by 0.6 to 1.2 V, depending on the layer, so only the mean of many is a prediction. A state's shares are as the DFT code divides it among the atoms, and another division would give other shares.", "zero_of_the_shifts": "The blank only adds HfO₂ to HfO₂, which should shift nothing, yet its vacuum step lies 0.26 ± 0.05 V from that of the stack with no layer, for an unknown cause. So the zero of these shifts is unsure by about that much, and those from the blank were mostly more negative than the measured ones.", "threshold_shift_of_all_cells_V": {"mean": -0.897, "standard_error": 0.081, "cells": 127, "mean_from_the_stack_with_no_layer": -0.626}, "r2SCAN": {"vacuum_step_hafnia_less_silica_eV": -1.467, "slab_gap_eV": 3.464, "highest_filled_state_shares": {"Si": 0.0, "O": 0.95, "Hf": 0.04, "Bi": 0.0, "Ca": 0.0}, "lowest_empty_state_shares": {"Si": 0.01, "O": 0.43, "Hf": 0.04, "Bi": 0.48, "Ca": 0.04}, "threshold_shift_V": -0.133, "largest_force_left_eV_per_angstrom": 0.116, "dopants": {"Bi": {"effective_coordination_number": 3.28, "oxygen_bond_angstrom": 2.141, "share_of_its_oxygens_on_Si": 0.5, "share_of_its_oxygens_on_Hf": 0.42}, "Ca": {"effective_coordination_number": 5.45, "oxygen_bond_angstrom": 2.353, "share_of_its_oxygens_on_Si": 0.28, "share_of_its_oxygens_on_Hf": 0.67}}, "Si_O_Si_bridges": 44, "oxygens_on_one_Si": 8, "O_O_bonds": 0}, "structure_from_the_learned_potentials": {"cell_angstrom": [10.5, 10.5, 29.0], "elements": "Si Si Si Si O Si O O O O O O O O Si O Si O O O O Si Si O Si O Si Si O Si O Si O O Si O O Si Si O Si O O O Si O Si O O O O O O O O Si O O O Si O O O O O O Si O O O Si O O O O Hf Hf Hf O O Hf O Hf O Hf O O Hf O O Hf Hf O O Hf Hf O O Hf Hf O O O O Hf O O Hf O Hf O O Hf O O O O O O O Hf O O O O Hf Hf O O O O O Hf Hf O O O O O O O O Hf Hf O O O Bi Ca Bi O O Ca Ca Ca O O O O Bi Bi O", "tags": "101101010100101010011001100100000010100100011100110111110010110101011110122222222111122111122121111111221112212121212212111211212211122212122222111111111111111111", "positions_angstrom": [[4.227, 1.242, 10.919], [0.029, 0.477, 6.169], [9.084, 3.268, 13.638], [1.378, 1.073, 9.821], [0.359, 4.674, 5.53], [9.233, 2.407, 10.864], [9.82, 3.483, 7.552], [8.526, 1.109, 11.545], [0.684, 6.24, 7.739], [6.829, 9.551, 11.872], [0.181, 1.954, 5.517], [3.672, 9.9, 7.821], [10.2, 7.562, 10.017], [10.15, 7.222, 5.541], [4.404, 3.92, 9.454], [7.643, 7.976, 5.619], [10.328, 6.164, 9.131], [6.54, 6.491, 7.417], [8.519, 3.264, 5.249], [4.874, 0.039, 10.014], [1.315, 8.482, 12.063], [5.299, 6.483, 8.429], [2.772, 0.63, 7.22], [1.736, 4.1, 12.357], [8.213, 10.048, 11.259], [7.267, 3.893, 7.471], [9.726, 9.904, 8.69], [1.967, 4.97, 11.048], [4.418, 3.445, 7.92], [9.18, 8.419, 6.045], [9.658, 9.838, 5.37], [4.358, 3.107, 6.35], [4.987, 6.878, 5.338], [2.139, 1.494, 8.448], [9.975, 6.105, 14.0], [1.559, 10.446, 6.377], [3.922, 8.459, 12.674], [0.732, 6.16, 6.109], [6.57, 6.749, 5.828], [5.249, 8.014, 9.023], [3.713, 6.039, 6.001], [9.44, 8.628, 7.664], [3.912, 6.239, 7.605], [10.449, 2.615, 14.266], [4.236, 9.268, 9.22], [2.696, 6.397, 11.422], [8.556, 4.02, 8.426], [9.779, 0.637, 7.613], [6.033, 5.538, 18.248], [9.468, 7.245, 15.011], [2.232, 6.563, 5.608], [0.221, 2.079, 10.324], [5.355, 5.272, 9.53], [9.368, 9.162, 12.061], [8.346, 3.051, 9.687], [10.363, 7.94, 11.595], [7.074, 5.351, 5.178], [8.817, 5.601, 8.749], [9.22, 3.477, 12.05], [9.993, 3.36, 5.94], [0.588, 5.202, 10.184], [4.837, 2.656, 10.389], [3.708, 4.437, 5.653], [0.594, 10.135, 9.571], [3.584, 1.677, 6.261], [0.966, 5.716, 14.557], [7.146, 3.866, 5.846], [2.922, 4.276, 9.94], [3.037, 8.682, 10.136], [8.436, 9.877, 9.667], [2.806, 7.999, 11.586], [5.812, 2.971, 5.616], [0.757, 0.328, 20.121], [0.724, 6.702, 23.769], [7.728, 6.702, 23.762], [4.228, 0.083, 22.291], [5.977, 2.748, 23.392], [7.727, 0.085, 22.293], [5.977, 4.218, 21.999], [9.479, 6.747, 21.806], [9.476, 2.747, 23.399], [9.754, 0.778, 17.911], [4.044, 9.5, 18.311], [5.398, 3.101, 18.856], [0.76, 9.918, 18.029], [5.978, 6.746, 21.806], [9.478, 4.219, 22.008], [4.144, 4.556, 18.128], [4.26, 9.325, 16.261], [4.172, 5.566, 20.101], [7.977, 9.949, 18.132], [7.728, 5.333, 22.289], [7.723, 3.895, 23.819], [0.737, 5.927, 20.112], [0.727, 5.335, 22.295], [7.317, 4.015, 18.683], [0.651, 2.874, 19.952], [7.88, 0.223, 20.198], [0.758, 4.333, 18.465], [2.331, 1.629, 19.739], [2.339, 5.74, 18.011], [7.502, 4.275, 16.598], [2.474, 1.499, 21.809], [2.476, 9.471, 22.008], [9.344, 1.857, 19.723], [2.54, 0.459, 18.068], [0.637, 9.252, 16.203], [0.725, 0.085, 22.295], [5.979, 1.495, 21.809], [5.842, 6.986, 19.642], [2.473, 6.75, 21.811], [9.314, 3.57, 18.506], [4.227, 5.334, 22.29], [7.503, 1.665, 18.086], [4.229, 6.7, 23.765], [7.46, 7.93, 18.888], [9.476, 9.47, 22.003], [4.228, 3.893, 23.817], [4.17, 0.612, 20.102], [5.978, 9.468, 22.002], [6.131, 1.382, 19.675], [7.628, 2.831, 20.323], [7.752, 5.634, 20.113], [0.726, 1.453, 23.77], [0.733, 3.776, 16.591], [9.332, 6.981, 19.626], [2.477, 2.747, 23.395], [9.754, 8.792, 18.868], [7.726, 9.144, 23.82], [0.724, 9.145, 23.82], [2.058, 8.405, 18.523], [4.654, 1.066, 12.471], [2.64, 6.93, 19.705], [2.476, 7.998, 23.396], [4.228, 9.142, 23.819], [0.727, 3.895, 23.822], [9.79, 6.115, 17.926], [7.727, 1.452, 23.768], [4.258, 8.275, 20.087], [4.226, 1.451, 23.764], [2.477, 4.22, 22.006], [9.476, 1.498, 21.812], [5.977, 7.996, 23.392], [9.476, 7.996, 23.392], [8.958, 4.846, 14.139], [7.987, 9.298, 16.314], [2.59, 1.076, 10.9], [6.187, 4.394, 15.006], [9.522, 9.455, 14.741], [1.758, 3.709, 14.531], [4.496, 7.381, 17.928], [9.974, 6.641, 12.473], [7.828, 6.945, 16.61], [9.14, 2.57, 16.425], [0.837, 7.016, 16.528], [6.054, 6.642, 15.244], [5.926, 10.169, 18.456], [7.894, 2.484, 14.349], [4.378, 4.388, 16.171], [4.144, 7.304, 15.821], [5.372, 9.855, 13.354], [2.688, 3.279, 18.642]]}, "structure_after_r2SCAN": {"cell_angstrom": [10.5, 10.5, 29.0], "elements": "Si Si Si Si O Si O O O O O O O O Si O Si O O O O Si Si O Si O Si Si O Si O Si O O Si O O Si Si O Si O O O Si O Si O O O O O O O O Si O O O Si O O O O O O Si O O O Si O O O O Hf Hf Hf O O Hf O Hf O Hf O O Hf O O Hf Hf O O Hf Hf O O Hf Hf O O O O Hf O O Hf O Hf O O Hf O O O O O O O Hf O O O O Hf Hf O O O O O Hf Hf O O O O O O O O Hf Hf O O O Bi Ca Bi O O Ca Ca Ca O O O O Bi Bi O", "tags": "101101010100101010011001100100000010100100011100110111110010110101011110122222222111122111122121111111221112212121212212111211212211122212122222111111111111111111", "positions_angstrom": [[4.226, 1.235, 10.918], [0.029, 0.477, 6.169], [9.06, 3.424, 13.59], [1.376, 1.083, 9.822], [0.359, 4.674, 5.53], [9.248, 2.441, 10.863], [9.82, 3.483, 7.552], [8.567, 1.142, 11.564], [0.684, 6.24, 7.739], [6.858, 9.595, 11.874], [0.181, 1.954, 5.517], [3.672, 9.9, 7.821], [10.23, 7.601, 9.968], [10.15, 7.222, 5.541], [4.396, 3.921, 9.45], [7.643, 7.976, 5.619], [10.328, 6.173, 9.125], [6.54, 6.491, 7.417], [8.519, 3.264, 5.249], [4.875, 0.028, 10.02], [1.342, 8.516, 12.046], [5.299, 6.483, 8.429], [2.772, 0.63, 7.22], [1.737, 4.124, 12.35], [8.227, 10.092, 11.244], [7.267, 3.893, 7.471], [9.726, 9.904, 8.69], [1.962, 4.984, 11.036], [4.418, 3.445, 7.92], [9.18, 8.419, 6.045], [9.658, 9.838, 5.37], [4.358, 3.107, 6.35], [4.987, 6.878, 5.338], [2.139, 1.494, 8.448], [10.006, 6.266, 13.945], [1.559, 10.446, 6.377], [3.951, 8.454, 12.651], [0.732, 6.16, 6.109], [6.57, 6.749, 5.828], [5.256, 8.014, 9.02], [3.713, 6.039, 6.001], [9.44, 8.628, 7.664], [3.912, 6.239, 7.605], [10.397, 2.739, 14.249], [4.238, 9.265, 9.215], [2.703, 6.404, 11.416], [8.556, 4.02, 8.426], [9.779, 0.637, 7.613], [6.052, 5.914, 18.123], [9.499, 7.465, 14.894], [2.232, 6.563, 5.608], [0.238, 2.108, 10.33], [5.357, 5.269, 9.529], [9.408, 9.218, 12.006], [8.343, 3.035, 9.671], [10.396, 7.996, 11.541], [7.074, 5.351, 5.178], [8.817, 5.601, 8.749], [9.212, 3.564, 12.0], [9.993, 3.36, 5.94], [0.582, 5.213, 10.178], [4.825, 2.654, 10.385], [3.708, 4.437, 5.653], [0.585, 10.149, 9.578], [3.584, 1.677, 6.261], [0.999, 5.892, 14.498], [7.146, 3.866, 5.846], [2.916, 4.284, 9.929], [3.034, 8.669, 10.112], [8.425, 9.92, 9.649], [2.823, 8.004, 11.573], [5.812, 2.971, 5.616], [0.773, 0.697, 19.988], [0.74, 7.115, 23.64], [7.743, 7.115, 23.632], [4.243, 0.496, 22.162], [5.992, 3.161, 23.262], [7.742, 0.498, 22.164], [5.992, 4.631, 21.87], [9.495, 7.16, 21.677], [9.492, 3.16, 23.269], [9.744, 1.124, 17.8], [4.046, 9.843, 18.128], [5.417, 3.47, 18.713], [0.757, 10.268, 17.889], [5.994, 7.159, 21.677], [9.493, 4.632, 21.878], [4.162, 4.916, 18.013], [4.264, 9.582, 16.098], [4.189, 5.948, 19.97], [7.972, 10.298, 17.997], [7.743, 5.746, 22.159], [7.738, 4.308, 23.69], [0.749, 6.298, 19.99], [0.743, 5.748, 22.165], [7.333, 4.393, 18.566], [0.666, 3.231, 19.831], [7.886, 0.588, 20.061], [0.761, 4.674, 18.361], [2.35, 1.981, 19.604], [2.338, 6.087, 17.872], [7.5, 4.632, 16.47], [2.489, 1.912, 21.68], [2.491, 9.884, 21.878], [9.355, 2.222, 19.604], [2.545, 0.809, 17.921], [0.621, 9.578, 16.073], [0.74, 0.498, 22.165], [5.994, 1.908, 21.679], [5.85, 7.361, 19.513], [2.489, 7.162, 21.681], [9.313, 3.929, 18.396], [4.242, 5.747, 22.161], [7.492, 2.02, 17.943], [4.244, 7.113, 23.635], [7.469, 8.285, 18.729], [9.492, 9.883, 21.873], [4.243, 4.306, 23.688], [4.184, 0.998, 19.978], [5.993, 9.88, 21.873], [6.131, 1.75, 19.533], [7.626, 3.191, 20.188], [7.762, 6.022, 19.993], [0.742, 1.866, 23.64], [0.706, 4.013, 16.524], [9.346, 7.345, 19.498], [2.492, 3.16, 23.265], [9.764, 9.151, 18.757], [7.741, 9.557, 23.69], [0.739, 9.558, 23.69], [2.052, 8.762, 18.379], [4.648, 1.066, 12.47], [2.652, 7.3, 19.562], [2.491, 8.411, 23.266], [4.243, 9.555, 23.689], [0.743, 4.308, 23.692], [9.807, 6.462, 17.812], [7.743, 1.866, 23.639], [4.266, 8.664, 19.927], [4.242, 1.864, 23.634], [2.492, 4.633, 21.876], [9.492, 1.911, 21.683], [5.993, 8.409, 23.262], [9.491, 8.41, 23.263], [8.994, 5.006, 14.09], [8.031, 9.607, 16.189], [2.591, 1.057, 10.893], [6.201, 4.729, 14.866], [9.538, 9.708, 14.578], [1.723, 3.836, 14.538], [4.46, 7.693, 17.81], [9.986, 6.695, 12.391], [7.819, 7.262, 16.493], [9.086, 2.867, 16.344], [0.852, 7.353, 16.402], [6.042, 6.974, 15.103], [5.919, 10.533, 18.299], [7.81, 2.729, 14.292], [4.391, 4.771, 16.049], [4.108, 7.532, 15.699], [5.392, 9.868, 13.354], [2.711, 3.643, 18.541]]}, "run_times": ["melt and quench of 2 cells with the learned potential PET-MAD, 64 runs (162 atoms): 3,067 to 6,773 s each on 4 vCPUs (AMD EPYC, Intel Xeon).", "r²SCAN relaxation, 128 runs (162 atoms): 112 to 903 s each on 16 vCPUs (AMD EPYC, Intel Xeon).", "HSE06 single point, 4 runs (162 atoms): 463 to 796 s each on 16 vCPUs (AMD EPYC)."]}